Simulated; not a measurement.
{"material": "Pt on F-terminated diamond(001)", "family": "contacts to diamond", "design": {"semiconductor": "diamond", "face": "(001)", "contact": "Pt", "termination": "F"}, "name": "Pt on F-terminated diamond(001)", "semiconductor": "diamond", "semiconductor_face": "(001)", "contact": "Pt", "contact_structure": "fcc", "contact_space_group": "Fm-3m", "spin": "none, so any magnetic order is left out", "terminating_element": "F", "segregated_element": null, "method": "Periodic cells of alternating semiconductor and contact, each with two interfaces and its own orientation of the contact, which takes the strain. The learned potential PET-MAD chose each cell's endings and arrangement. Our DFT code then relaxed all but the semiconductor's middle in r²SCAN (PAW, 480 eV). The shape in which cell 3 was searched couldn't hold the diamond's dimers in straight rows, so after its relaxation it was doubled, its dimers were aligned, and the potential and then r²SCAN relaxed it again, on the same k-points. A barrier joins r²SCAN's Fermi level to the bulk's HSE06 band edges through the electrostatic potential in that middle, with spin–orbit coupling in the valence edge. It and the interface energy are means of the cell's two interfaces. The interface energy is against the bulk semiconductor and the strained contact, whose strain energy is the learned potential's, at the chemical potentials given, which are in the middle of any range that is left free, and against the pure element for any added atoms. That with no reservoir has each cell at the potentials that favour it least, of those that the two crystals allow. A relaxation has settled once its forces are under 0.12 eV/Å and the next step promises under 0.03 eV, or once they are under 0.35 eV/Å and two steps have gained under 0.03 eV.", "check_against_measurements": {"summary": "This method failed its comparison with measurements on such contacts. Against published hole barriers of 38 contacts on bare or terminated diamond, it was 0.62 eV off (root mean square), and 0.31 eV too high on average. The difference between two contacts or terminations was 0.66 eV off, which ties with the 0.67 eV of predicting none. Compounds and interface energies are unchecked. That comparison came before terminated faces were made to keep their order, and a rerun of most of those cases was no better. The calculated gap is 5.30 eV, against a measured 5.47 (as quoted by Baumann and Nemanich, Journal of Applied Physics 83, 2072, 1998). So these values are this method's, and aren't known to be a real contact's.", "properties": {}}, "notes": ["the interface energy includes the added atoms' binding, against their own gas or crystal, so it can be negative", "every interface is clean and at 0 K; the search lets the outer 3 to 4 Å of each crystal mix, which for a reactive metal can take up most or all of the contact, as that may be only 11 Å thick", "the search is short and can miss the lowest arrangement, and the barriers have no image lowering or band bending", "the k-mesh is shifted to leave out the zone's centre, so states at a band's very edge aren't sampled; a negative barrier means that the Fermi level lies in the band, and its size is rough", "VASP supplied the band edges' small steps from the k-mesh to the true extrema, and the spin–orbit shift", "each face has one terminating atom for each of its outer atoms, and the search favoured arrangements that keep that layer on it under the contact"], "electron_barrier_eV": 2.54, "hole_barrier_eV": 2.75, "hse06_band_gap_eV": 5.3, "interface_energy_J_per_m2": -2.32, "interface_energy_with_no_reservoir_J_per_m2": -2.32, "values_are": "means over the cells", "cells_without_a_result": 0, "barrier_standard_error_eV": 0.13, "barrier_standard_error_is": "from the 0.23 eV by which such a contact's cells usually scatter", "chemical_potentials_against_the_elements_eV": {"C": 0.0, "Pt": 0.0}, "cells": [{"contact_face": "(111)", "contact_strains_percent": [4.3, 3.3], "area_angstrom2": 50.7, "formula": "C160F16Pt49", "electron_barrier_eV": 2.49, "hole_barrier_eV": 2.81, "interface_energy_J_per_m2": -2.27, "k_mesh": [6, 4, 1], "largest_force_eV_per_angstrom": 0.336, "relaxation_settled": true, "thickest_mixed_layer_angstrom": 0.0, "contact_atoms": 49, "contact_atoms_over_3.6_angstrom_from_the_semiconductors": 49, "structure_from_the_learned_potential": {"lattice_angstrom": [[-5.035, 0.0, 0.0], [-2.518, -10.071, 0.0], [2.998, 4.733, 38.605]], "species": ["Pt", "Pt", "Pt", "Pt", "Pt", "Pt", "Pt", "Pt", "Pt", "Pt", "Pt", "Pt", "Pt", "Pt", "F", "F", "F", "F", "F", "F", "F", "F", "C", "C", "C", "C", "C", "C", "C", "C", "C", "C", "C", "C", "C", "C", "C", "C", "C", "C", "C", "C", "C", "C", "C", "C", "C", "C", "C", "C", "C", "C", "C", "C", "C", "C", "C", "C", "C", "C", "C", "C", "C", "C", "C", "C", "C", "C", "C", "C", "C", "C", "C", "C", "C", "C", "C", "C", "C", "C", "C", "C", "C", "C", "C", "C", "C", "C", "C", "C", "C", "C", "C", "C", "C", "C", "C", "C", "C", "C", "C", "C", "C", "C", "C", "C", "C", "C", "C", "C", "C", "C", "C", "C", "C", "C", "C", "C", "C", "C", "C", "C", "C", "C", "C", "C", "C", "C", "C", "C", "C", "C", "C", "C", "C", "C", "C", "C", "C", "C", "C", "C", "C", "C", "C", "C", "C", "C", "C", "C", "C", "C", "C", "C", "C", "C", "C", "C", "C", "C", "C", "C", "C", "C", "C", "C", "C", "C", "C", "C", "C", "C", "C", "C", "C", "C", "C", "C", "C", "C", "C", "C", "F", "F", "F", "F", "F", "F", "F", "F", "Pt", "Pt", "Pt", "Pt", "Pt", "Pt", "Pt", "Pt", "Pt", "Pt", "Pt", "Pt", "Pt", "Pt", "Pt", "Pt", "Pt", "Pt", "Pt", "Pt", "Pt", "Pt", "Pt", "Pt", "Pt", "Pt", "Pt", "Pt", "Pt", "Pt", "Pt", "Pt", "Pt", "Pt", "Pt"], "cartesian_positions_angstrom": [[-3.361, -3.67, -14.507], [-3.36, -9.423, -14.507], [-5.878, -7.988, -14.507], [-5.879, -5.108, -14.507], [-5.879, -2.231, -14.506], [-3.36, -0.794, -14.507], [-3.358, -6.546, -14.507], [-5.022, -6.545, -12.331], [-5.021, -0.795, -12.328], [-5.019, -3.669, -12.326], [-2.502, -2.227, -12.323], [-2.501, -5.108, -12.323], [-5.018, -9.421, -12.325], [-7.536, -7.989, -12.324], [-3.769, -0.026, -9.185], [-3.78, -7.545, -9.201], [-6.292, -7.54, -9.199], [-1.26, -0.002, -9.201], [-6.283, -5.051, -9.207], [-3.772, -5.037, -9.207], [-1.249, -2.5, -9.196], [-3.78, -2.503, -9.201], [-3.772, -8.002, -7.923], [-6.295, -7.997, -7.923], [-6.292, -9.618, -7.918], [-3.773, -9.62, -7.924], [-3.775, -4.583, -7.929], [-1.257, -2.968, -7.924], [-1.255, -4.59, -7.931], [-3.774, -2.966, -7.926], [-5.03, -9.991, -7.123], [-2.516, -7.635, -7.124], [-2.516, -4.951, -7.13], [-5.032, -4.955, -7.129], [-5.034, -7.632, -7.13], [-5.032, -2.606, -7.126], [-2.517, -9.991, -7.125], [-2.518, -2.6, -7.125], [-2.518, -6.292, -6.316], [-2.513, -1.26, -6.313], [-5.032, -6.294, -6.313], [-5.041, -1.263, -6.318], [-5.03, -3.78, -6.143], [-5.029, -8.809, -6.145], [-2.515, -3.779, -6.143], [-2.516, -8.813, -6.144], [-1.26, -1.258, -5.38], [-3.774, -6.291, -5.384], [-6.292, -6.293, -5.388], [-3.776, -1.259, -5.391], [-1.255, -3.777, -5.292], [-3.773, -3.779, -5.294], [-3.775, -8.811, -5.29], [-6.289, -8.815, -5.294], [-1.258, -2.511, -4.447], [-3.777, -7.542, -4.448], [-1.26, -0.006, -4.445], [-3.777, -0.011, -4.45], [-3.776, -2.51, -4.452], [-3.776, -5.044, -4.448], [-6.294, -7.544, -4.453], [-6.295, -5.045, -4.45], [-5.036, -10.071, -3.561], [-5.036, -7.553, -3.561], [-5.036, -5.036, -3.561], [-2.518, -10.071, -3.561], [-2.518, -7.553, -3.561], [-2.518, -5.036, -3.561], [-2.518, -2.518, -3.561], [-5.036, -2.518, -3.561], [-5.036, -8.812, -2.67], [-5.036, -6.294, -2.67], [-5.036, -3.777, -2.67], [-2.518, -8.812, -2.67], [-2.518, -6.294, -2.67], [-2.518, -3.777, -2.67], [-2.518, -1.259, -2.67], [-5.036, -1.259, -2.67], [-1.259, -1.259, -1.78], [-3.777, -8.812, -1.78], [-3.777, -6.294, -1.78], [-3.777, -1.259, -1.78], [-6.294, -8.812, -1.78], [-6.294, -6.294, -1.78], [-1.259, -3.777, -1.78], [-3.777, -3.777, -1.78], [-3.777, -10.071, -0.89], [-3.777, -7.553, -0.89], [-3.777, -5.036, -0.89], [-3.777, 0.0, -0.89], [-6.294, -7.553, -0.89], [-6.294, -5.036, -0.89], [-1.259, -2.518, -0.89], [-3.777, -2.518, -0.89], [-5.036, -2.518, 0.0], [-2.518, -10.071, 0.0], [-2.518, -7.553, 0.0], [-2.518, -2.518, 0.0], [-5.036, -10.071, 0.0], [-5.036, -7.553, 0.0], [-5.036, -5.036, 0.0], [-2.518, -5.036, 0.0], [-5.036, -1.259, 0.89], [-2.518, -8.812, 0.89], [-2.518, -6.294, 0.89], [-2.518, -1.259, 0.89], [-5.036, -8.812, 0.89], [-5.036, -6.294, 0.89], [-5.036, -3.777, 0.89], [-2.518, -3.777, 0.89], [-3.777, -3.777, 1.78], [-3.777, -1.259, 1.78], [-6.294, -8.812, 1.78], [-1.259, -3.777, 1.78], [-1.259, -1.259, 1.78], [-3.777, -8.812, 1.78], [-3.777, -6.294, 1.78], [-6.294, -6.294, 1.78], [-3.777, -2.518, 2.67], [-6.294, -10.071, 2.67], [-6.294, -7.553, 2.67], [-1.259, -2.518, 2.67], [-3.777, -10.071, 2.67], [-3.777, -7.553, 2.67], [-3.777, -5.036, 2.67], [-1.259, -5.036, 2.67], [-2.518, -5.036, 3.561], [-2.518, -2.518, 3.561], [-5.036, -10.071, 3.561], [-5.036, -5.036, 3.561], [-5.036, -2.518, 3.561], [-2.518, -10.071, 3.561], [-2.518, -7.553, 3.561], [-5.036, -7.553, 3.561], [-2.519, -1.25, 4.446], [-5.038, -1.247, 4.449], [-2.515, -3.791, 4.45], [-2.52, -6.281, 4.447], [-5.039, -3.79, 4.447], [-5.036, -8.821, 4.449], [-5.036, -6.282, 4.446], [-2.518, -8.823, 4.443], [-1.262, -1.244, 5.34], [-3.775, -1.25, 5.342], [-3.779, -6.28, 5.339], [-6.294, -6.283, 5.335], [-3.779, -3.79, 5.337], [-6.297, -8.827, 5.338], [-3.776, -8.827, 5.338], [-1.259, -3.792, 5.337], [-3.783, -2.519, 6.177], [-1.261, -2.52, 6.178], [-6.292, -7.552, 6.18], [-3.774, -7.553, 6.176], [-3.78, -0.0, 6.278], [-1.262, -0.002, 6.285], [-3.779, -5.037, 6.278], [-1.259, -5.038, 6.276], [-5.033, -7.558, 7.033], [-2.523, -2.518, 7.034], [-5.04, -2.516, 7.032], [-2.517, -7.555, 7.034], [-5.042, -10.07, 7.21], [-7.552, -10.068, 7.208], [-5.037, -5.039, 7.206], [-2.52, -5.037, 7.206], [-5.034, -6.38, 8.023], [-2.521, -1.337, 8.021], [-2.519, -3.697, 8.019], [-5.035, -3.693, 8.018], [-5.031, -1.338, 8.019], [-5.042, -8.731, 8.023], [-2.516, -6.38, 8.024], [-2.515, -8.731, 8.024], [-1.261, -3.318, 8.813], [-3.775, -1.715, 8.816], [-3.776, -3.335, 8.827], [-3.778, -8.367, 8.822], [-1.258, -1.701, 8.814], [-3.775, -6.747, 8.821], [-6.292, -6.752, 8.817], [-6.295, -8.361, 8.825], [-3.786, -3.807, 10.096], [-6.282, -6.266, 10.088], [-1.266, -3.776, 10.092], [-3.783, -1.246, 10.088], [-1.262, -1.234, 10.091], [-3.759, -6.276, 10.097], [-6.285, -8.824, 10.099], [-3.762, -8.824, 10.095], [-2.082, -1.806, 13.24], [-4.6, -3.242, 13.24], [-4.602, -6.119, 13.241], [-4.603, -9.0, 13.242], [-2.081, -7.559, 13.242], [-2.085, -4.682, 13.247], [-4.603, -0.365, 13.247], [-3.746, -1.811, 15.423], [-3.747, -7.564, 15.423], [-1.228, -3.246, 15.423], [-6.265, -6.125, 15.423], [-6.266, -9.003, 15.423], [-1.232, -0.37, 15.425], [-3.749, -4.688, 15.425], [-2.9, -6.128, 17.581], [-5.418, -4.69, 17.581], [-2.899, -3.251, 17.581], [-2.901, -9.006, 17.582], [-5.418, -7.567, 17.58], [-5.417, -1.812, 17.58], [-2.901, -0.374, 17.581], [-2.057, -7.568, 19.761], [-4.575, -6.129, 19.761], [-2.056, -4.691, 19.761], [-4.575, -0.375, 19.761], [-4.576, -9.007, 19.762], [-4.574, -3.252, 19.761], [-2.056, -1.813, 19.761], [-6.249, -9.007, 21.942], [-3.731, -7.569, 21.941], [-6.248, -6.13, 21.941], [-3.73, -1.814, 21.941], [-1.213, -0.376, 21.941], [-3.73, -4.692, 21.941], [-1.212, -3.252, 21.941]]}, "structure_relaxed_in_r2scan": {"lattice_angstrom": [[-5.035, 0.0, 0.0], [-2.518, -10.071, 0.0], [3.016, 4.737, 38.694]], "species": ["Pt", "Pt", "Pt", "Pt", "Pt", "Pt", "Pt", "Pt", "Pt", "Pt", "Pt", "Pt", "Pt", "Pt", "F", "F", "F", "F", "F", "F", "F", "F", "C", "C", "C", "C", "C", "C", "C", "C", "C", "C", "C", "C", "C", "C", "C", "C", "C", "C", "C", "C", "C", "C", "C", "C", "C", "C", "C", "C", "C", "C", "C", "C", "C", "C", "C", "C", "C", "C", "C", "C", "C", "C", "C", "C", "C", "C", "C", "C", "C", "C", "C", "C", "C", "C", "C", "C", "C", "C", "C", "C", "C", "C", "C", "C", "C", "C", "C", "C", "C", "C", "C", "C", "C", "C", "C", "C", "C", "C", "C", "C", "C", "C", "C", "C", "C", "C", "C", "C", "C", "C", "C", "C", "C", "C", "C", "C", "C", "C", "C", "C", "C", "C", "C", "C", "C", "C", "C", "C", "C", "C", "C", "C", "C", "C", "C", "C", "C", "C", "C", "C", "C", "C", "C", "C", "C", "C", "C", "C", "C", "C", "C", "C", "C", "C", "C", "C", "C", "C", "C", "C", "C", "C", "C", "C", "C", "C", "C", "C", "C", "C", "C", "C", "C", "C", "C", "C", "C", "C", "C", "C", "F", "F", "F", "F", "F", "F", "F", "F", "Pt", "Pt", "Pt", "Pt", "Pt", "Pt", "Pt", "Pt", "Pt", "Pt", "Pt", "Pt", "Pt", "Pt", "Pt", "Pt", "Pt", "Pt", "Pt", "Pt", "Pt", "Pt", "Pt", "Pt", "Pt", "Pt", "Pt", "Pt", "Pt", "Pt", "Pt", "Pt", "Pt", "Pt", "Pt"], "cartesian_positions_angstrom": [[-3.364, -3.672, -14.606], [-3.36, -9.427, -14.607], [-5.878, -7.989, -14.607], [-5.88, -5.111, -14.607], [-5.881, -2.234, -14.607], [-3.362, -0.795, -14.607], [-3.361, -6.55, -14.607], [-5.015, -6.55, -12.42], [-5.015, -0.799, -12.42], [-5.016, -3.675, -12.418], [-2.498, -2.234, -12.42], [-2.497, -5.113, -12.419], [-5.013, -9.428, -12.42], [-7.531, -7.992, -12.42], [-3.779, 0.005, -9.206], [-3.774, -7.558, -9.203], [-6.294, -7.552, -9.212], [-1.26, -0.012, -9.206], [-6.282, -5.036, -9.201], [-3.777, -5.042, -9.208], [-1.259, -2.494, -9.2], [-3.775, -2.511, -9.206], [-3.775, -8.004, -7.93], [-6.293, -7.994, -7.936], [-6.298, -9.617, -7.933], [-3.779, -9.626, -7.936], [-3.773, -4.588, -7.937], [-1.258, -2.961, -7.934], [-1.257, -4.585, -7.929], [-3.777, -2.964, -7.934], [-5.039, -9.991, -7.133], [-2.517, -7.631, -7.129], [-2.517, -4.956, -7.126], [-5.032, -4.957, -7.131], [-5.034, -7.63, -7.13], [-5.035, -2.594, -7.128], [-2.521, -9.989, -7.131], [-2.518, -2.596, -7.132], [-2.52, -6.295, -6.314], [-2.516, -1.257, -6.319], [-5.035, -6.294, -6.314], [-5.036, -1.256, -6.316], [-5.034, -3.777, -6.146], [-5.034, -8.811, -6.147], [-2.518, -3.773, -6.144], [-2.52, -8.81, -6.144], [-1.259, -1.254, -5.388], [-3.777, -6.294, -5.387], [-6.296, -6.292, -5.389], [-3.775, -1.259, -5.388], [-1.258, -3.774, -5.293], [-3.777, -3.779, -5.292], [-3.777, -8.813, -5.288], [-6.294, -8.81, -5.292], [-1.259, -2.506, -4.452], [-3.776, -7.544, -4.45], [-1.258, -0.008, -4.447], [-3.777, -0.007, -4.452], [-3.777, -2.511, -4.453], [-3.776, -5.044, -4.45], [-6.295, -7.543, -4.451], [-6.294, -5.042, -4.453], [-5.036, -10.071, -3.561], [-5.036, -7.553, -3.561], [-5.036, -5.036, -3.561], [-2.518, -10.071, -3.561], [-2.518, -7.553, -3.561], [-2.518, -5.036, -3.561], [-2.518, -2.518, -3.561], [-5.036, -2.518, -3.561], [-5.036, -8.812, -2.67], [-5.036, -6.294, -2.67], [-5.036, -3.777, -2.67], [-2.518, -8.812, -2.67], [-2.518, -6.294, -2.67], [-2.518, -3.777, -2.67], [-2.518, -1.259, -2.67], [-5.036, -1.259, -2.67], [-1.259, -1.259, -1.78], [-3.777, -8.812, -1.78], [-3.777, -6.294, -1.78], [-3.777, -1.259, -1.78], [-6.294, -8.812, -1.78], [-6.294, -6.294, -1.78], [-1.259, -3.777, -1.78], [-3.777, -3.777, -1.78], [-3.777, -10.071, -0.89], [-3.777, -7.553, -0.89], [-3.777, -5.036, -0.89], [-3.777, 0.0, -0.89], [-6.294, -7.553, -0.89], [-6.294, -5.036, -0.89], [-1.259, -2.518, -0.89], [-3.777, -2.518, -0.89], [-5.036, -2.518, 0.0], [-2.518, -10.071, 0.0], [-2.518, -7.553, 0.0], [-2.518, -2.518, 0.0], [-5.036, -10.071, 0.0], [-5.036, -7.553, 0.0], [-5.036, -5.036, 0.0], [-2.518, -5.036, 0.0], [-5.036, -1.259, 0.89], [-2.518, -8.812, 0.89], [-2.518, -6.294, 0.89], [-2.518, -1.259, 0.89], [-5.036, -8.812, 0.89], [-5.036, -6.294, 0.89], [-5.036, -3.777, 0.89], [-2.518, -3.777, 0.89], [-3.777, -3.777, 1.78], [-3.777, -1.259, 1.78], [-6.294, -8.812, 1.78], [-1.259, -3.777, 1.78], [-1.259, -1.259, 1.78], [-3.777, -8.812, 1.78], [-3.777, -6.294, 1.78], [-6.294, -6.294, 1.78], [-3.777, -2.518, 2.67], [-6.294, -10.071, 2.67], [-6.294, -7.553, 2.67], [-1.259, -2.518, 2.67], [-3.777, -10.071, 2.67], [-3.777, -7.553, 2.67], [-3.777, -5.036, 2.67], [-1.259, -5.036, 2.67], [-2.518, -5.036, 3.561], [-2.518, -2.518, 3.561], [-5.036, -10.071, 3.561], [-5.036, -5.036, 3.561], [-5.036, -2.518, 3.561], [-2.518, -10.071, 3.561], [-2.518, -7.553, 3.561], [-5.036, -7.553, 3.561], [-2.518, -1.247, 4.444], [-5.035, -1.247, 4.448], [-2.516, -3.788, 4.446], [-2.517, -6.283, 4.445], [-5.033, -3.789, 4.447], [-5.035, -8.824, 4.448], [-5.037, -6.283, 4.445], [-2.517, -8.824, 4.445], [-1.261, -1.247, 5.339], [-3.775, -1.247, 5.339], [-3.777, -6.282, 5.336], [-6.294, -6.282, 5.338], [-3.774, -3.788, 5.338], [-6.295, -8.826, 5.341], [-3.774, -8.827, 5.34], [-1.257, -3.789, 5.34], [-3.774, -2.519, 6.178], [-1.257, -2.518, 6.182], [-6.294, -7.553, 6.179], [-3.774, -7.553, 6.18], [-3.773, -0.002, 6.286], [-1.256, -0.001, 6.284], [-3.774, -5.036, 6.281], [-1.255, -5.036, 6.281], [-5.034, -7.556, 7.033], [-2.517, -2.52, 7.035], [-5.032, -2.516, 7.034], [-2.516, -7.555, 7.037], [-5.031, -10.069, 7.212], [-7.551, -10.07, 7.213], [-5.032, -5.031, 7.208], [-2.513, -5.03, 7.205], [-5.034, -6.372, 8.014], [-2.517, -1.338, 8.019], [-2.514, -3.698, 8.025], [-5.032, -3.694, 8.021], [-5.038, -1.338, 8.021], [-5.033, -8.732, 8.027], [-2.516, -6.369, 8.017], [-2.516, -8.733, 8.027], [-1.254, -3.329, 8.825], [-3.777, -1.708, 8.821], [-3.773, -3.331, 8.828], [-3.774, -8.367, 8.834], [-1.26, -1.71, 8.822], [-3.775, -6.746, 8.817], [-6.292, -6.742, 8.823], [-6.292, -8.366, 8.832], [-3.77, -3.792, 10.102], [-6.288, -6.29, 10.096], [-1.254, -3.784, 10.096], [-3.777, -1.258, 10.096], [-1.259, -1.26, 10.094], [-3.767, -6.297, 10.091], [-6.291, -8.825, 10.103], [-3.772, -8.823, 10.107], [-2.09, -1.809, 13.283], [-4.608, -3.245, 13.283], [-4.61, -6.122, 13.284], [-4.611, -9.002, 13.284], [-2.091, -7.562, 13.284], [-2.092, -4.686, 13.284], [-4.61, -0.367, 13.284], [-3.74, -1.81, 15.469], [-3.743, -7.564, 15.47], [-1.222, -3.248, 15.469], [-6.26, -6.126, 15.47], [-6.261, -9.003, 15.471], [-1.225, -0.371, 15.47], [-3.741, -4.687, 15.47], [-2.884, -6.127, 17.617], [-5.401, -4.688, 17.616], [-2.882, -3.249, 17.616], [-2.886, -9.004, 17.618], [-5.403, -7.565, 17.617], [-5.4, -1.81, 17.616], [-2.885, -0.372, 17.617], [-2.044, -7.567, 19.779], [-4.561, -6.128, 19.778], [-2.042, -4.689, 19.777], [-4.561, -0.373, 19.778], [-4.563, -9.005, 19.778], [-4.559, -3.25, 19.777], [-2.042, -1.812, 19.777], [-6.24, -9.006, 21.94], [-3.722, -7.568, 21.939], [-6.238, -6.128, 21.939], [-3.719, -1.814, 21.939], [-1.203, -0.375, 21.939], [-3.719, -4.691, 21.939], [-1.2, -3.251, 21.938]]}}, {"contact_face": "(311)", "contact_strains_percent": [5.8, -6.9], "area_angstrom2": 50.7, "formula": "C176F16Pt44", "electron_barrier_eV": 2.53, "hole_barrier_eV": 2.76, "interface_energy_J_per_m2": -2.37, "k_mesh": [6, 4, 1], "largest_force_eV_per_angstrom": 0.211, "relaxation_settled": true, "thickest_mixed_layer_angstrom": 0.0, "contact_atoms": 44, "contact_atoms_over_3.6_angstrom_from_the_semiconductors": 44, "structure_from_the_learned_potential": {"lattice_angstrom": [[2.518, 5.035, 0.0], [-7.553, 5.035, 0.0], [-1.213, 2.174, 38.719]], "species": ["Pt", "Pt", "Pt", "Pt", "Pt", "Pt", "Pt", "Pt", "Pt", "Pt", "Pt", "Pt", "F", "F", "F", "F", "F", "F", "F", "F", "C", "C", "C", "C", "C", "C", "C", "C", "C", "C", "C", "C", "C", "C", "C", "C", "C", "C", "C", "C", "C", "C", "C", "C", "C", "C", "C", "C", "C", "C", "C", "C", "C", "C", "C", "C", "C", "C", "C", "C", "C", "C", "C", "C", "C", "C", "C", "C", "C", "C", "C", "C", "C", "C", "C", "C", "C", "C", "C", "C", "C", "C", "C", "C", "C", "C", "C", "C", "C", "C", "C", "C", "C", "C", "C", "C", "C", "C", "C", "C", "C", "C", "C", "C", "C", "C", "C", "C", "C", "C", "C", "C", "C", "C", "C", "C", "C", "C", "C", "C", "C", "C", "C", "C", "C", "C", "C", "C", "C", "C", "C", "C", "C", "C", "C", "C", "C", "C", "C", "C", "C", "C", "C", "C", "C", "C", "C", "C", "C", "C", "C", "C", "C", "C", "C", "C", "C", "C", "C", "C", "C", "C", "C", "C", "C", "C", "C", "C", "C", "C", "C", "C", "C", "C", "C", "C", "C", "C", "C", "C", "C", "C", "C", "C", "C", "C", "C", "C", "C", "C", "C", "C", "C", "C", "C", "C", "F", "F", "F", "F", "F", "F", "F", "F", "Pt", "Pt", "Pt", "Pt", "Pt", "Pt", "Pt", "Pt", "Pt", "Pt", "Pt", "Pt", "Pt", "Pt", "Pt", "Pt", "Pt", "Pt", "Pt", "Pt", "Pt", "Pt", "Pt", "Pt", "Pt", "Pt", "Pt", "Pt", "Pt", "Pt", "Pt", "Pt"], "cartesian_positions_angstrom": [[-2.27, 3.661, -16.356], [-1.01, 6.18, -16.355], [-4.37, 9.358, -16.0], [-5.63, 6.845, -15.996], [-3.16, 7.221, -14.75], [-4.422, 4.705, -14.748], [0.804, 5.275, -14.39], [-0.457, 2.758, -14.385], [-6.698, 5.596, -13.72], [-5.435, 8.109, -13.714], [-0.594, 7.534, -14.058], [-1.851, 5.015, -14.06], [-2.512, 6.282, -10.978], [-0.002, 1.247, -10.98], [-5.032, 6.279, -10.972], [0.004, 6.284, -10.979], [0.0, 3.792, -10.977], [-2.518, 3.788, -10.985], [-5.034, 8.837, -10.966], [-5.028, 3.793, -10.979], [-5.035, 6.745, -9.699], [-0.001, 1.711, -9.704], [-2.513, 6.743, -9.707], [-0.003, 3.328, -9.704], [-2.518, 3.329, -9.71], [-2.515, 1.71, -9.708], [-5.036, 8.362, -9.693], [-2.514, 8.362, -9.706], [-3.773, 6.377, -8.906], [-3.774, 3.694, -8.903], [-1.262, 3.697, -8.905], [-6.298, 6.377, -8.904], [-1.259, 1.341, -8.905], [-1.255, 6.377, -8.906], [-3.773, 8.73, -8.904], [1.255, 3.695, -8.902], [-3.778, 5.036, -8.093], [-1.26, 5.036, -8.091], [-6.295, 5.035, -8.092], [1.258, 5.035, -8.091], [-1.259, 7.553, -7.92], [-1.258, 2.52, -7.92], [1.262, 2.518, -7.916], [-3.774, 7.553, -7.92], [-0.0, 5.036, -7.166], [-5.036, 10.071, -7.164], [-5.036, 5.034, -7.166], [-2.519, 5.031, -7.166], [0.001, 2.518, -7.063], [-2.517, 2.518, -7.064], [-5.032, 7.552, -7.06], [-2.517, 7.552, -7.063], [0.0, 3.792, -6.225], [-2.518, 3.79, -6.223], [-5.034, 6.276, -6.225], [-0.0, 6.28, -6.225], [0.002, 1.245, -6.224], [-5.036, 8.826, -6.224], [-5.036, 3.791, -6.224], [-2.52, 6.277, -6.227], [-1.259, 3.791, -5.338], [-1.258, 1.245, -5.338], [-6.293, 6.279, -5.337], [1.259, 3.79, -5.337], [-3.778, 8.825, -5.336], [-3.777, 3.788, -5.336], [-1.261, 6.28, -5.339], [-3.776, 6.279, -5.336], [-1.259, 2.517, -4.454], [-3.777, 2.516, -4.453], [1.26, 2.517, -4.454], [-3.777, 7.552, -4.453], [1.26, 5.035, -4.444], [-6.294, 5.035, -4.442], [-1.26, 5.036, -4.443], [-3.777, 5.034, -4.442], [-5.036, 7.553, -3.561], [-7.553, 5.036, -3.561], [-2.518, 5.036, -3.561], [-2.518, 7.553, -3.561], [-5.036, 5.036, -3.561], [0.0, 2.518, -3.561], [0.0, 5.036, -3.561], [-2.518, 2.518, -3.561], [-5.036, 8.812, -2.67], [0.0, 1.259, -2.67], [-2.518, 6.294, -2.67], [-5.036, 3.777, -2.67], [-5.036, 6.294, -2.67], [0.0, 3.777, -2.67], [0.0, 6.294, -2.67], [-2.518, 3.777, -2.67], [-3.777, 6.294, -1.78], [-3.777, 8.812, -1.78], [-1.259, 3.777, -1.78], [-1.259, 6.294, -1.78], [-3.777, 3.777, -1.78], [-6.294, 6.294, -1.78], [1.259, 3.777, -1.78], [-1.259, 1.259, -1.78], [-3.777, 7.553, -0.89], [-6.294, 5.036, -0.89], [-1.259, 5.036, -0.89], [-3.777, 2.518, -0.89], [-3.777, 5.036, -0.89], [-6.294, 7.553, -0.89], [1.259, 5.036, -0.89], [-1.259, 2.518, -0.89], [-2.518, 5.036, 0.0], [-2.518, 7.553, 0.0], [0.0, 2.518, 0.0], [0.0, 5.036, 0.0], [-2.518, 2.518, 0.0], [-5.036, 5.036, 0.0], [-5.036, 7.553, 0.0], [-7.553, 5.036, 0.0], [-2.518, 6.294, 0.89], [-5.036, 3.777, 0.89], [0.0, 3.777, 0.89], [0.0, 6.294, 0.89], [-2.518, 3.777, 0.89], [-5.036, 6.294, 0.89], [-5.036, 8.812, 0.89], [0.0, 1.259, 0.89], [-1.259, 3.777, 1.78], [-1.259, 6.294, 1.78], [-6.294, 6.294, 1.78], [1.259, 3.777, 1.78], [-1.259, 1.259, 1.78], [-3.777, 3.777, 1.78], [-3.777, 6.294, 1.78], [-3.777, 8.812, 1.78], [-1.259, 5.036, 2.67], [-1.259, 7.553, 2.67], [-6.294, 7.553, 2.67], [1.259, 5.036, 2.67], [-1.259, 2.518, 2.67], [-3.777, 5.036, 2.67], [-3.777, 7.553, 2.67], [-6.294, 5.036, 2.67], [0.0, 2.518, 3.561], [0.0, 5.036, 3.561], [-5.036, 5.036, 3.561], [-5.036, 7.553, 3.561], [-7.553, 5.036, 3.561], [-2.518, 2.518, 3.561], [-2.518, 5.036, 3.561], [-2.518, 7.553, 3.561], [-5.036, 3.789, 4.449], [-5.036, 6.282, 4.448], [-0.001, 1.246, 4.45], [-5.037, 8.825, 4.449], [-2.518, 3.79, 4.448], [-0.001, 6.281, 4.448], [-2.518, 6.282, 4.449], [-0.001, 3.789, 4.45], [-3.777, 3.791, 5.338], [-3.778, 8.827, 5.339], [-1.26, 1.245, 5.338], [-3.776, 6.282, 5.338], [-1.26, 6.28, 5.338], [-6.294, 6.282, 5.338], [-1.26, 3.79, 5.338], [1.258, 3.79, 5.339], [-3.778, 2.518, 6.177], [-3.776, 7.554, 6.177], [-1.26, 2.518, 6.178], [-6.297, 7.554, 6.178], [-3.778, 5.036, 6.278], [1.257, 5.036, 6.28], [-6.294, 5.038, 6.278], [-1.262, 5.036, 6.279], [-2.519, 7.554, 7.036], [-2.519, 2.517, 7.034], [-5.036, 7.554, 7.031], [-0.002, 2.517, 7.035], [-5.036, 5.035, 7.205], [-2.521, 5.035, 7.207], [-5.035, 10.07, 7.202], [-0.003, 5.035, 7.204], [-0.001, 1.34, 8.018], [0.004, 6.377, 8.019], [-5.038, 6.378, 8.018], [-2.518, 6.377, 8.02], [-5.036, 3.696, 8.02], [-5.037, 8.73, 8.016], [-2.514, 3.693, 8.02], [0.001, 3.696, 8.018], [1.26, 3.325, 8.817], [-3.778, 6.745, 8.818], [-1.257, 6.745, 8.819], [-1.256, 1.71, 8.823], [-3.778, 8.361, 8.817], [-6.297, 6.745, 8.819], [-1.255, 3.328, 8.824], [-3.775, 3.328, 8.82], [1.257, 3.798, 10.092], [-1.253, 1.251, 10.098], [-3.779, 6.286, 10.091], [-1.254, 6.277, 10.092], [-3.778, 8.828, 10.089], [-1.248, 3.788, 10.095], [-6.291, 6.279, 10.097], [-3.777, 3.802, 10.089], [0.877, 2.204, 12.831], [-1.453, 7.825, 13.182], [2.139, 4.722, 12.84], [-2.71, 5.307, 13.184], [-5.365, 5.047, 13.515], [-4.108, 7.563, 13.508], [-1.4, 3.1, 13.87], [-0.14, 5.616, 13.87], [-0.192, 0.962, 15.117], [1.064, 3.476, 15.114], [-2.297, 6.658, 15.479], [-3.556, 4.139, 15.48], [-2.324, 1.795, 16.58], [-1.066, 4.313, 16.58], [-5.196, 6.292, 16.171], [-3.937, 8.81, 16.167], [0.126, 2.021, 17.601], [1.385, 4.538, 17.598], [-3.122, 5.554, 17.77], [-4.38, 3.036, 17.771], [-4.996, 7.271, 18.704], [-6.254, 4.752, 18.701], [-0.788, 5.218, 19.137], [-2.047, 2.701, 19.139], [-2.663, 6.934, 20.072], [-3.922, 4.416, 20.072], [-0.872, 0.4, 20.237], [0.386, 2.919, 20.24], [-3.1, 1.17, 21.667], [-1.842, 3.688, 21.67], [-5.974, 5.662, 21.258], [-4.716, 8.18, 21.259]]}, "structure_relaxed_in_r2scan": {"lattice_angstrom": [[2.518, 5.035, 0.0], [-7.553, 5.035, 0.0], [-1.337, 2.367, 38.9]], "species": ["Pt", "Pt", "Pt", "Pt", "Pt", "Pt", "Pt", "Pt", "Pt", "Pt", "Pt", "Pt", "F", "F", "F", "F", "F", "F", "F", "F", "C", "C", "C", "C", "C", "C", "C", "C", "C", "C", "C", "C", "C", "C", "C", "C", "C", "C", "C", "C", "C", "C", "C", "C", "C", "C", "C", "C", "C", "C", "C", "C", "C", "C", "C", "C", "C", "C", "C", "C", "C", "C", "C", "C", "C", "C", "C", "C", "C", "C", "C", "C", "C", "C", "C", "C", "C", "C", "C", "C", "C", "C", "C", "C", "C", "C", "C", "C", "C", "C", "C", "C", "C", "C", "C", "C", "C", "C", "C", "C", "C", "C", "C", "C", "C", "C", "C", "C", "C", "C", "C", "C", "C", "C", "C", "C", "C", "C", "C", "C", "C", "C", "C", "C", "C", "C", "C", "C", "C", "C", "C", "C", "C", "C", "C", "C", "C", "C", "C", "C", "C", "C", "C", "C", "C", "C", "C", "C", "C", "C", "C", "C", "C", "C", "C", "C", "C", "C", "C", "C", "C", "C", "C", "C", "C", "C", "C", "C", "C", "C", "C", "C", "C", "C", "C", "C", "C", "C", "C", "C", "C", "C", "C", "C", "C", "C", "C", "C", "C", "C", "C", "C", "C", "C", "C", "C", "F", "F", "F", "F", "F", "F", "F", "F", "Pt", "Pt", "Pt", "Pt", "Pt", "Pt", "Pt", "Pt", "Pt", "Pt", "Pt", "Pt", "Pt", "Pt", "Pt", "Pt", "Pt", "Pt", "Pt", "Pt", "Pt", "Pt", "Pt", "Pt", "Pt", "Pt", "Pt", "Pt", "Pt", "Pt", "Pt", "Pt"], "cartesian_positions_angstrom": [[-2.273, 3.622, -16.542], [-1.011, 6.139, -16.542], [-4.286, 9.384, -16.268], [-5.544, 6.867, -16.27], [-3.189, 7.251, -14.94], [-4.448, 4.734, -14.938], [0.796, 5.307, -14.605], [-0.464, 2.79, -14.608], [-6.722, 5.666, -14.022], [-5.464, 8.18, -14.023], [-0.628, 7.54, -14.277], [-1.886, 5.022, -14.278], [-2.52, 6.284, -10.993], [-0.0, 1.257, -10.982], [-5.034, 6.294, -10.985], [-0.003, 6.294, -10.982], [0.001, 3.786, -10.992], [-2.515, 3.788, -10.991], [-5.038, 8.825, -10.986], [-5.036, 3.779, -10.983], [-5.035, 6.745, -9.716], [0.002, 1.711, -9.711], [-2.52, 6.739, -9.723], [0.001, 3.332, -9.722], [-2.517, 3.332, -9.722], [-2.519, 1.712, -9.713], [-5.037, 8.365, -9.716], [-2.519, 8.359, -9.715], [-3.776, 6.372, -8.912], [-3.776, 3.696, -8.913], [-1.258, 3.698, -8.915], [-6.293, 6.373, -8.91], [-1.258, 1.338, -8.91], [-1.262, 6.373, -8.913], [-3.778, 8.733, -8.912], [1.258, 3.698, -8.913], [-3.774, 5.033, -8.1], [-1.26, 5.034, -8.101], [-6.295, 5.035, -8.099], [1.256, 5.035, -8.099], [-1.259, 7.552, -7.926], [-1.258, 2.52, -7.926], [1.259, 2.519, -7.924], [-3.776, 7.552, -7.927], [-0.002, 5.035, -7.174], [-5.037, 10.071, -7.175], [-5.035, 5.035, -7.176], [-2.517, 5.034, -7.173], [-0.0, 2.517, -7.07], [-2.518, 2.518, -7.072], [-5.034, 7.553, -7.071], [-2.518, 7.552, -7.071], [-0.0, 3.79, -6.23], [-2.518, 3.79, -6.23], [-5.035, 6.279, -6.232], [-0.001, 6.28, -6.231], [-0.0, 1.244, -6.23], [-5.036, 8.826, -6.231], [-5.036, 3.791, -6.231], [-2.518, 6.279, -6.23], [-1.259, 3.791, -5.341], [-1.26, 1.244, -5.341], [-6.293, 6.28, -5.341], [1.259, 3.79, -5.34], [-3.778, 8.826, -5.341], [-3.777, 3.79, -5.34], [-1.259, 6.28, -5.341], [-3.777, 6.28, -5.341], [-1.259, 2.518, -4.456], [-3.777, 2.517, -4.455], [1.259, 2.517, -4.456], [-3.776, 7.553, -4.455], [1.259, 5.035, -4.446], [-6.294, 5.035, -4.446], [-1.259, 5.035, -4.445], [-3.777, 5.035, -4.445], [-5.036, 7.553, -3.561], [-7.553, 5.036, -3.561], [-2.518, 5.036, -3.561], [-2.518, 7.553, -3.561], [-5.036, 5.036, -3.561], [0.0, 2.518, -3.561], [0.0, 5.036, -3.561], [-2.518, 2.518, -3.561], [-5.036, 8.812, -2.67], [0.0, 1.259, -2.67], [-2.518, 6.294, -2.67], [-5.036, 3.777, -2.67], [-5.036, 6.294, -2.67], [0.0, 3.777, -2.67], [0.0, 6.294, -2.67], [-2.518, 3.777, -2.67], [-3.777, 6.294, -1.78], [-3.777, 8.812, -1.78], [-1.259, 3.777, -1.78], [-1.259, 6.294, -1.78], [-3.777, 3.777, -1.78], [-6.294, 6.294, -1.78], [1.259, 3.777, -1.78], [-1.259, 1.259, -1.78], [-3.777, 7.553, -0.89], [-6.294, 5.036, -0.89], [-1.259, 5.036, -0.89], [-3.777, 2.518, -0.89], [-3.777, 5.036, -0.89], [-6.294, 7.553, -0.89], [1.259, 5.036, -0.89], [-1.259, 2.518, -0.89], [-2.518, 5.036, 0.0], [-2.518, 7.553, 0.0], [0.0, 2.518, 0.0], [0.0, 5.036, 0.0], [-2.518, 2.518, 0.0], [-5.036, 5.036, 0.0], [-5.036, 7.553, 0.0], [-7.553, 5.036, 0.0], [-2.518, 6.294, 0.89], [-5.036, 3.777, 0.89], [0.0, 3.777, 0.89], [0.0, 6.294, 0.89], [-2.518, 3.777, 0.89], [-5.036, 6.294, 0.89], [-5.036, 8.812, 0.89], [0.0, 1.259, 0.89], [-1.259, 3.777, 1.78], [-1.259, 6.294, 1.78], [-6.294, 6.294, 1.78], [1.259, 3.777, 1.78], [-1.259, 1.259, 1.78], [-3.777, 3.777, 1.78], [-3.777, 6.294, 1.78], [-3.777, 8.812, 1.78], [-1.259, 5.036, 2.67], [-1.259, 7.553, 2.67], [-6.294, 7.553, 2.67], [1.259, 5.036, 2.67], [-1.259, 2.518, 2.67], [-3.777, 5.036, 2.67], [-3.777, 7.553, 2.67], [-6.294, 5.036, 2.67], [0.0, 2.518, 3.561], [0.0, 5.036, 3.561], [-5.036, 5.036, 3.561], [-5.036, 7.553, 3.561], [-7.553, 5.036, 3.561], [-2.518, 2.518, 3.561], [-2.518, 5.036, 3.561], [-2.518, 7.553, 3.561], [-5.035, 3.789, 4.45], [-5.035, 6.282, 4.45], [0.0, 1.246, 4.451], [-5.035, 8.825, 4.45], [-2.518, 3.79, 4.45], [0.0, 6.281, 4.45], [-2.518, 6.281, 4.45], [0.0, 3.79, 4.45], [-3.777, 3.789, 5.341], [-3.776, 8.826, 5.34], [-1.259, 1.246, 5.341], [-3.776, 6.281, 5.341], [-1.259, 6.281, 5.34], [-6.294, 6.281, 5.341], [-1.259, 3.789, 5.339], [1.259, 3.79, 5.34], [-3.777, 2.517, 6.182], [-3.777, 7.554, 6.181], [-1.261, 2.518, 6.182], [-6.295, 7.554, 6.181], [-3.776, 5.035, 6.283], [1.257, 5.036, 6.284], [-6.294, 5.036, 6.284], [-1.26, 5.034, 6.283], [-2.518, 7.552, 7.036], [-2.519, 2.517, 7.037], [-5.035, 7.554, 7.035], [-0.001, 2.519, 7.035], [-5.035, 5.036, 7.208], [-2.517, 5.036, 7.21], [-5.036, 10.072, 7.208], [-0.002, 5.036, 7.209], [-0.001, 1.339, 8.02], [-0.001, 6.372, 8.023], [-5.034, 6.374, 8.02], [-2.517, 6.372, 8.023], [-5.037, 3.698, 8.021], [-5.037, 8.735, 8.02], [-2.514, 3.698, 8.023], [-0.001, 3.698, 8.022], [1.258, 3.329, 8.826], [-3.776, 6.742, 8.828], [-1.259, 6.74, 8.832], [-1.26, 1.711, 8.826], [-3.778, 8.363, 8.825], [-6.294, 6.746, 8.821], [-1.258, 3.331, 8.834], [-3.776, 3.325, 8.823], [1.257, 3.785, 10.096], [-1.26, 1.256, 10.095], [-3.777, 6.286, 10.097], [-1.258, 6.283, 10.101], [-3.78, 8.818, 10.094], [-1.257, 3.787, 10.103], [-6.292, 6.287, 10.091], [-3.775, 3.779, 10.092], [0.96, 2.066, 13.092], [-1.359, 7.738, 13.358], [2.222, 4.581, 13.091], [-2.616, 5.22, 13.359], [-5.296, 4.94, 13.677], [-4.038, 7.456, 13.679], [-1.313, 2.992, 14.018], [-0.052, 5.51, 14.016], [-0.212, 0.858, 15.339], [1.046, 3.375, 15.339], [-2.234, 6.61, 15.622], [-3.496, 4.093, 15.622], [-2.346, 1.778, 16.722], [-1.088, 4.295, 16.721], [-5.243, 6.16, 16.286], [-3.982, 8.676, 16.282], [0.08, 2.024, 17.73], [1.339, 4.542, 17.729], [-3.154, 5.587, 17.859], [-4.413, 3.069, 17.86], [-5.018, 7.271, 18.746], [-6.278, 4.753, 18.744], [-0.82, 5.334, 19.22], [-2.079, 2.817, 19.222], [-2.691, 7.003, 20.117], [-3.951, 4.486, 20.117], [-0.884, 0.506, 20.24], [0.375, 3.024, 20.241], [-3.107, 1.42, 21.677], [-1.849, 3.938, 21.679], [-6.012, 5.784, 21.248], [-4.751, 8.302, 21.249]]}}, {"contact_face": "(311)", "contact_strains_percent": [4.3, -5.6], "area_angstrom2": 76.1, "formula": "C240F24Pt66", "electron_barrier_eV": 2.61, "hole_barrier_eV": 2.69, "interface_energy_J_per_m2": -2.34, "k_mesh": [6, 2, 1], "largest_force_eV_per_angstrom": 0.298, "relaxation_settled": true, "thickest_mixed_layer_angstrom": 0.0, "contact_atoms": 66, "contact_atoms_over_3.6_angstrom_from_the_semiconductors": 66, "structure_from_the_learned_potential": {"lattice_angstrom": [[-5.035, 0.0, 0.0], [-5.035, -15.106, 0.0], [-1.174, 0.267, 36.626]], "species": ["Pt", "Pt", "Pt", "Pt", "Pt", "Pt", "Pt", "Pt", "Pt", "F", "F", "F", "F", "F", "F", "C", "C", "C", "C", "C", "C", "C", "C", "C", "C", "C", "C", "C", "C", "C", "C", "C", "C", "C", "C", "C", "C", "C", "C", "C", "C", "C", "C", "C", "C", "C", "C", "C", "C", "C", "C", "C", "C", "C", "C", "C", "C", "C", "C", "C", "C", "C", "C", "C", "C", "C", "C", "C", "C", "C", "C", "C", "C", "C", "C", "C", "C", "C", "C", "C", "C", "C", "C", "C", "C", "C", "C", "C", "C", "C", "C", "C", "C", "C", "C", "C", "C", "C", "C", "C", "C", "C", "C", "C", "C", "C", "C", "C", "C", "C", "C", "C", "C", "C", "C", "C", "C", "C", "C", "C", "C", "C", "C", "C", "C", "C", "C", "C", "C", "C", "C", "C", "C", "C", "C", "F", "F", "F", "F", "F", "F", "Pt", "Pt", "Pt", "Pt", "Pt", "Pt", "Pt", "Pt", "Pt", "Pt", "Pt", "Pt", "Pt", "Pt", "Pt", "Pt", "Pt", "Pt", "Pt", "Pt", "Pt", "Pt", "Pt", "Pt", "Pt", "Pt", "Pt", "Pt", "Pt", "Pt", "Pt", "Pt", "Pt", "F", "F", "F", "F", "F", "F", "C", "C", "C", "C", "C", "C", "C", "C", "C", "C", "C", "C", "C", "C", "C", "C", "C", "C", "C", "C", "C", "C", "C", "C", "C", "C", "C", "C", "C", "C", "C", "C", "C", "C", "C", "C", "C", "C", "C", "C", "C", "C", "C", "C", "C", "C", "C", "C", "C", "C", "C", "C", "C", "C", "C", "C", "C", "C", "C", "C", "C", "C", "C", "C", "C", "C", "C", "C", "C", "C", "C", "C", "C", "C", "C", "C", "C", "C", "C", "C", "C", "C", "C", "C", "C", "C", "C", "C", "C", "C", "C", "C", "C", "C", "C", "C", "C", "C", "C", "C", "C", "C", "C", "C", "C", "C", "C", "C", "C", "C", "C", "C", "C", "C", "C", "C", "C", "C", "C", "C", "F", "F", "F", "F", "F", "F", "Pt", "Pt", "Pt", "Pt", "Pt", "Pt", "Pt", "Pt", "Pt", "Pt", "Pt", "Pt", "Pt", "Pt", "Pt", "Pt", "Pt", "Pt", "Pt", "Pt", "Pt", "Pt", "Pt", "Pt"], "cartesian_positions_angstrom": [[-4.576, -0.671, -15.195], [-3.736, -3.19, -15.202], [-2.9, -5.711, -15.205], [-4.348, -7.474, -13.74], [-6.03, -2.438, -13.746], [-5.183, -4.954, -13.739], [-6.839, -6.865, -12.96], [-3.489, -1.837, -12.953], [-2.64, -4.35, -12.957], [-3.763, -6.284, -10.084], [-1.254, -1.255, -10.112], [-6.299, -3.764, -10.092], [-3.741, -1.257, -10.086], [-6.316, -6.285, -10.078], [-3.757, -3.763, -10.087], [-4.224, -6.291, -8.811], [-0.809, -3.768, -8.817], [-0.805, -1.255, -8.835], [-5.843, -6.292, -8.806], [-4.222, -3.769, -8.814], [-4.222, -1.259, -8.818], [-6.211, -5.026, -8.016], [-3.858, -5.024, -8.016], [-1.174, -2.509, -8.021], [-3.856, -2.513, -8.013], [-3.862, -7.556, -8.02], [-6.213, -7.552, -8.011], [-5.035, -2.515, -7.032], [-5.034, -5.032, -7.03], [-5.034, -7.554, -7.029], [-5.036, 0.002, -7.034], [-2.516, -5.034, -7.202], [-2.514, -2.515, -7.203], [-5.034, -3.773, -6.177], [-5.035, -1.257, -6.173], [-5.036, -6.293, -6.172], [-2.517, -1.255, -6.275], [-2.517, -6.296, -6.277], [-2.517, -3.774, -6.276], [-6.305, -3.775, -5.337], [-3.764, -3.777, -5.336], [-6.307, -6.296, -5.336], [-3.764, -1.258, -5.338], [-1.27, -1.257, -5.337], [-3.763, -6.296, -5.338], [-3.766, -2.516, -4.449], [-3.766, -5.038, -4.449], [-6.307, -7.554, -4.448], [-6.304, -5.036, -4.45], [-3.764, -7.554, -4.448], [-1.269, -2.515, -4.449], [-5.036, -5.036, -3.561], [-5.036, -2.518, -3.561], [-2.518, -5.036, -3.561], [-2.518, -2.518, -3.561], [-2.518, 0.0, -3.561], [0.0, 0.0, -3.561], [-5.036, -3.777, -2.67], [-5.036, -1.259, -2.67], [-2.518, -3.777, -2.67], [-2.518, -1.259, -2.67], [-5.036, -6.294, -2.67], [-2.518, -6.294, -2.67], [-3.777, -6.294, -1.78], [-3.777, -3.777, -1.78], [-6.294, -6.294, -1.78], [-6.294, -3.777, -1.78], [-1.259, -1.259, -1.78], [-3.777, -1.259, -1.78], [-3.777, -5.036, -0.89], [-3.777, -2.518, -0.89], [-6.294, -5.036, -0.89], [-1.259, -2.518, -0.89], [-1.259, 0.0, -0.89], [-3.777, 0.0, -0.89], [-2.518, -7.553, 0.0], [-2.518, -5.036, 0.0], [-5.036, -7.553, 0.0], [-5.036, -5.036, 0.0], [-5.036, -2.518, 0.0], [-2.518, -2.518, 0.0], [-2.518, -6.294, 0.89], [-2.518, -3.777, 0.89], [-5.036, -6.294, 0.89], [-5.036, -3.777, 0.89], [-5.036, -1.259, 0.89], [-2.518, -1.259, 0.89], [-3.777, -1.259, 1.78], [-6.294, -6.294, 1.78], [-1.259, -1.259, 1.78], [-3.777, -6.294, 1.78], [-3.777, -3.777, 1.78], [-1.259, -3.777, 1.78], [-6.294, -7.553, 2.67], [-6.294, -5.036, 2.67], [-3.777, -7.553, 2.67], [-3.777, -5.036, 2.67], [-3.777, -2.518, 2.67], [-1.259, -2.518, 2.67], [-2.518, -2.518, 3.561], [-5.036, -7.553, 3.561], [-5.036, -2.518, 3.561], [-2.518, -7.553, 3.561], [-2.518, -5.036, 3.561], [-5.036, -5.036, 3.561], [-5.043, -1.258, 4.447], [-2.51, -3.777, 4.45], [-2.513, -1.258, 4.449], [-5.042, -3.776, 4.45], [-5.044, -6.295, 4.446], [-2.507, -6.294, 4.445], [-6.294, -6.295, 5.387], [-3.779, -1.256, 5.289], [-1.258, -3.776, 5.387], [-3.777, -3.775, 5.29], [-1.259, -1.259, 5.385], [-3.775, -6.296, 5.289], [-6.292, -5.037, 6.312], [-3.779, 0.002, 6.147], [-1.261, -2.52, 6.31], [-3.777, -2.514, 6.147], [-3.775, -5.04, 6.146], [-3.776, -7.551, 6.146], [-4.954, -2.514, 7.129], [-2.601, -2.518, 7.128], [-4.953, -5.038, 7.127], [-2.606, 0.001, 7.131], [-2.597, -5.04, 7.126], [-4.956, 0.004, 7.131], [-4.588, -6.299, 7.92], [-8.001, -6.296, 7.928], [-2.968, -1.261, 7.928], [-2.965, -3.78, 7.926], [-4.584, -1.256, 7.931], [-4.586, -3.775, 7.927], [-5.057, -6.297, 9.195], [-2.506, -6.296, 9.205], [-2.482, -1.262, 9.196], [-2.492, -3.781, 9.199], [-5.043, -3.775, 9.202], [-5.041, -1.252, 9.205], [-5.952, -5.78, 12.07], [-2.586, -0.747, 12.068], [-1.757, -3.267, 12.073], [-3.407, -5.178, 12.86], [-4.244, -2.659, 12.861], [-0.038, -0.138, 12.87], [-5.69, -4.427, 14.318], [-4.853, -6.949, 14.313], [-1.49, -1.909, 14.317], [-2.326, -6.298, 15.457], [-3.161, -3.778, 15.457], [-3.996, -1.26, 15.46], [-1.487, -0.575, 16.675], [-4.852, -5.614, 16.67], [-5.686, -3.094, 16.674], [-3.2, -2.418, 17.872], [-6.566, -7.457, 17.869], [-2.366, -4.937, 17.87], [-4.914, -4.262, 19.07], [-0.714, -1.742, 19.072], [-4.08, -6.782, 19.066], [-6.603, -6.096, 20.282], [-2.402, -3.577, 20.283], [-3.24, -1.058, 20.287], [-7.099, -8.228, -15.204], [-6.26, -10.745, -15.198], [-5.418, -13.262, -15.194], [-6.869, -15.026, -13.73], [-8.552, -9.994, -13.749], [-7.707, -12.509, -13.732], [-9.362, -14.422, -12.945], [-6.008, -9.385, -12.953], [-5.163, -11.903, -12.943], [-6.298, -13.855, -10.095], [-3.769, -8.815, -10.093], [-8.804, -11.335, -10.097], [-6.314, -8.806, -10.071], [-8.792, -13.853, -10.095], [-6.315, -11.336, -10.079], [-5.84, -13.852, -8.822], [-4.227, -11.338, -8.822], [-4.225, -8.818, -8.818], [-9.261, -13.855, -8.821], [-5.842, -11.336, -8.811], [-5.841, -8.814, -8.8], [-8.896, -12.596, -8.02], [-6.211, -12.596, -8.016], [-3.86, -10.08, -8.02], [-6.212, -10.077, -8.012], [-6.21, -15.109, -8.022], [-8.893, -15.11, -8.017], [-7.555, -10.073, -7.202], [-7.554, -12.593, -7.204], [-7.551, -15.111, -7.206], [-7.557, -7.551, -7.201], [-5.034, -12.591, -7.029], [-5.034, -10.074, -7.028], [-7.553, -11.334, -6.278], [-7.554, -8.812, -6.278], [-7.552, -13.851, -6.279], [-5.035, -8.814, -6.173], [-5.036, -13.85, -6.172], [-5.035, -11.333, -6.174], [-8.799, -11.33, -5.338], [-6.307, -11.33, -5.338], [-8.799, -13.849, -5.34], [-6.307, -8.81, -5.339], [-3.765, -8.81, -5.338], [-6.307, -13.849, -5.339], [-6.309, -10.069, -4.45], [-6.31, -12.59, -4.45], [-8.799, -15.106, -4.449], [-8.797, -12.59, -4.45], [-6.307, -15.106, -4.448], [-3.762, -10.07, -4.449], [-7.553, -12.589, -3.561], [-7.553, -10.071, -3.561], [-5.035, -12.589, -3.561], [-5.035, -10.071, -3.561], [-5.035, -7.553, -3.561], [-2.518, -7.553, -3.561], [-7.553, -11.33, -2.67], [-7.553, -8.812, -2.67], [-5.035, -11.33, -2.67], [-5.035, -8.812, -2.67], [-7.553, -13.848, -2.67], [-5.035, -13.848, -2.67], [-6.294, -13.848, -1.78], [-6.294, -11.33, -1.78], [-8.812, -13.848, -1.78], [-8.812, -11.33, -1.78], [-3.777, -8.812, -1.78], [-6.294, -8.812, -1.78], [-6.294, -12.589, -0.89], [-6.294, -10.071, -0.89], [-8.812, -12.589, -0.89], [-3.777, -10.071, -0.89], [-3.777, -7.553, -0.89], [-6.294, -7.553, -0.89], [-5.035, -15.106, 0.0], [-5.035, -12.589, 0.0], [-7.553, -15.106, 0.0], [-7.553, -12.589, 0.0], [-7.553, -10.071, 0.0], [-5.035, -10.071, 0.0], [-5.035, -13.848, 0.89], [-5.035, -11.33, 0.89], [-7.553, -13.848, 0.89], [-7.553, -11.33, 0.89], [-7.553, -8.812, 0.89], [-5.035, -8.812, 0.89], [-6.294, -8.812, 1.78], [-8.812, -13.848, 1.78], [-3.777, -8.812, 1.78], [-6.294, -13.848, 1.78], [-6.294, -11.33, 1.78], [-3.777, -11.33, 1.78], [-8.812, -15.106, 2.67], [-8.812, -12.589, 2.67], [-6.294, -15.106, 2.67], [-6.294, -12.589, 2.67], [-6.294, -10.071, 2.67], [-3.777, -10.071, 2.67], [-5.035, -10.071, 3.561], [-7.553, -15.106, 3.561], [-7.553, -10.071, 3.561], [-5.035, -15.106, 3.561], [-5.035, -12.589, 3.561], [-7.553, -12.589, 3.561], [-7.545, -8.812, 4.45], [-5.042, -11.331, 4.448], [-5.043, -8.812, 4.45], [-7.547, -11.331, 4.448], [-7.546, -13.848, 4.448], [-5.047, -13.848, 4.446], [-8.815, -13.846, 5.291], [-6.295, -8.814, 5.387], [-3.777, -11.331, 5.29], [-6.295, -11.329, 5.386], [-3.776, -8.815, 5.29], [-6.295, -13.846, 5.389], [-8.814, -12.588, 6.148], [-6.294, -7.554, 6.313], [-3.777, -10.073, 6.149], [-6.296, -10.069, 6.313], [-6.297, -12.586, 6.318], [-6.3, -15.108, 6.316], [-7.638, -10.07, 7.132], [-4.955, -10.073, 7.129], [-7.639, -12.586, 7.131], [-4.954, -7.558, 7.125], [-4.954, -12.588, 7.133], [-7.635, -7.552, 7.128], [-8.004, -13.846, 7.93], [-9.62, -13.847, 7.933], [-4.588, -8.816, 7.927], [-4.586, -11.33, 7.933], [-8.004, -8.812, 7.937], [-8.006, -11.328, 7.933], [-7.524, -13.844, 9.196], [-5.043, -13.848, 9.206], [-5.067, -8.818, 9.199], [-5.057, -11.329, 9.207], [-7.531, -11.326, 9.2], [-7.55, -8.811, 9.214], [-8.464, -13.334, 12.057], [-5.103, -8.295, 12.063], [-4.27, -10.817, 12.054], [-5.918, -12.728, 12.856], [-6.758, -10.212, 12.85], [-2.558, -7.694, 12.866], [-8.206, -11.982, 14.306], [-7.364, -14.499, 14.312], [-4.012, -9.467, 14.306], [-4.835, -13.848, 15.458], [-5.679, -11.333, 15.452], [-6.522, -8.817, 15.453], [-4.015, -8.133, 16.668], [-7.364, -13.165, 16.67], [-8.21, -10.65, 16.667], [-5.727, -9.974, 17.866], [-9.073, -15.006, 17.875], [-4.882, -12.49, 17.871], [-7.435, -11.816, 19.072], [-3.242, -9.3, 19.067], [-6.59, -14.33, 19.074], [-9.118, -13.647, 20.289], [-4.926, -11.132, 20.283], [-5.767, -8.615, 20.28]]}, "structure_relaxed_in_r2scan": {"lattice_angstrom": [[-5.035, 0.0, 0.0], [-5.035, -15.106, 0.0], [-1.005, 0.305, 36.934]], "species": ["Pt", "Pt", "Pt", "Pt", "Pt", "Pt", "Pt", "Pt", "Pt", "F", "F", "F", "F", "F", "F", "C", "C", "C", "C", "C", "C", "C", "C", "C", "C", "C", "C", "C", "C", "C", "C", "C", "C", "C", "C", "C", "C", "C", "C", "C", "C", "C", "C", "C", "C", "C", "C", "C", "C", "C", "C", "C", "C", "C", "C", "C", "C", "C", "C", "C", "C", "C", "C", "C", "C", "C", "C", "C", "C", "C", "C", "C", "C", "C", "C", "C", "C", "C", "C", "C", "C", "C", "C", "C", "C", "C", "C", "C", "C", "C", "C", "C", "C", "C", "C", "C", "C", "C", "C", "C", "C", "C", "C", "C", "C", "C", "C", "C", "C", "C", "C", "C", "C", "C", "C", "C", "C", "C", "C", "C", "C", "C", "C", "C", "C", "C", "C", "C", "C", "C", "C", "C", "C", "C", "C", "F", "F", "F", "F", "F", "F", "Pt", "Pt", "Pt", "Pt", "Pt", "Pt", "Pt", "Pt", "Pt", "Pt", "Pt", "Pt", "Pt", "Pt", "Pt", "Pt", "Pt", "Pt", "Pt", "Pt", "Pt", "Pt", "Pt", "Pt", "Pt", "Pt", "Pt", "Pt", "Pt", "Pt", "Pt", "Pt", "Pt", "F", "F", "F", "F", "F", "F", "C", "C", "C", "C", "C", "C", "C", "C", "C", "C", "C", "C", "C", "C", "C", "C", "C", "C", "C", "C", "C", "C", "C", "C", "C", "C", "C", "C", "C", "C", "C", "C", "C", "C", "C", "C", "C", "C", "C", "C", "C", "C", "C", "C", "C", "C", "C", "C", "C", "C", "C", "C", "C", "C", "C", "C", "C", "C", "C", "C", "C", "C", "C", "C", "C", "C", "C", "C", "C", "C", "C", "C", "C", "C", "C", "C", "C", "C", "C", "C", "C", "C", "C", "C", "C", "C", "C", "C", "C", "C", "C", "C", "C", "C", "C", "C", "C", "C", "C", "C", "C", "C", "C", "C", "C", "C", "C", "C", "C", "C", "C", "C", "C", "C", "C", "C", "C", "C", "C", "C", "F", "F", "F", "F", "F", "F", "Pt", "Pt", "Pt", "Pt", "Pt", "Pt", "Pt", "Pt", "Pt", "Pt", "Pt", "Pt", "Pt", "Pt", "Pt", "Pt", "Pt", "Pt", "Pt", "Pt", "Pt", "Pt", "Pt", "Pt"], "cartesian_positions_angstrom": [[-4.617, -0.698, -15.45], [-3.778, -3.218, -15.452], [-2.939, -5.735, -15.453], [-4.306, -7.515, -13.914], [-5.984, -2.48, -13.913], [-5.142, -4.997, -13.905], [-6.821, -6.89, -13.211], [-3.463, -1.856, -13.209], [-2.621, -4.373, -13.208], [-3.776, -6.295, -10.089], [-1.26, -1.262, -10.094], [-6.298, -3.774, -10.097], [-3.761, -1.26, -10.086], [-6.31, -6.291, -10.093], [-3.773, -3.774, -10.095], [-4.227, -6.295, -8.821], [-0.81, -3.773, -8.828], [-0.81, -1.26, -8.826], [-5.85, -6.291, -8.826], [-4.223, -3.775, -8.827], [-4.222, -1.256, -8.821], [-6.216, -5.032, -8.021], [-3.855, -5.034, -8.021], [-1.182, -2.517, -8.018], [-3.855, -2.517, -8.02], [-3.855, -7.557, -8.019], [-6.216, -7.55, -8.021], [-5.036, -2.516, -7.032], [-5.036, -5.036, -7.033], [-5.036, -7.551, -7.032], [-5.034, -0.001, -7.031], [-2.518, -5.037, -7.208], [-2.519, -2.517, -7.206], [-5.037, -3.777, -6.181], [-5.037, -1.258, -6.178], [-5.035, -6.294, -6.177], [-2.517, -1.258, -6.28], [-2.518, -6.293, -6.28], [-2.516, -3.778, -6.282], [-6.308, -3.777, -5.338], [-3.764, -3.774, -5.342], [-6.308, -6.295, -5.338], [-3.764, -1.26, -5.34], [-1.272, -1.257, -5.337], [-3.763, -6.293, -5.337], [-3.763, -2.517, -4.45], [-3.763, -5.032, -4.45], [-6.307, -7.555, -4.45], [-6.307, -5.037, -4.449], [-3.764, -7.553, -4.449], [-1.272, -2.518, -4.45], [-5.036, -5.036, -3.561], [-5.036, -2.518, -3.561], [-2.518, -5.036, -3.561], [-2.518, -2.518, -3.561], [-2.518, 0.0, -3.561], [0.0, 0.0, -3.561], [-5.036, -3.777, -2.67], [-5.036, -1.259, -2.67], [-2.518, -3.777, -2.67], [-2.518, -1.259, -2.67], [-5.036, -6.294, -2.67], [-2.518, -6.294, -2.67], [-3.777, -6.294, -1.78], [-3.777, -3.777, -1.78], [-6.294, -6.294, -1.78], [-6.294, -3.777, -1.78], [-1.259, -1.259, -1.78], [-3.777, -1.259, -1.78], [-3.777, -5.036, -0.89], [-3.777, -2.518, -0.89], [-6.294, -5.036, -0.89], [-1.259, -2.518, -0.89], [-1.259, 0.0, -0.89], [-3.777, 0.0, -0.89], [-2.518, -7.553, 0.0], [-2.518, -5.036, 0.0], [-5.036, -7.553, 0.0], [-5.036, -5.036, 0.0], [-5.036, -2.518, 0.0], [-2.518, -2.518, 0.0], [-2.518, -6.294, 0.89], [-2.518, -3.777, 0.89], [-5.036, -6.294, 0.89], [-5.036, -3.777, 0.89], [-5.036, -1.259, 0.89], [-2.518, -1.259, 0.89], [-3.777, -1.259, 1.78], [-6.294, -6.294, 1.78], [-1.259, -1.259, 1.78], [-3.777, -6.294, 1.78], [-3.777, -3.777, 1.78], [-1.259, -3.777, 1.78], [-6.294, -7.553, 2.67], [-6.294, -5.036, 2.67], [-3.777, -7.553, 2.67], [-3.777, -5.036, 2.67], [-3.777, -2.518, 2.67], [-1.259, -2.518, 2.67], [-2.518, -2.518, 3.561], [-5.036, -7.553, 3.561], [-5.036, -2.518, 3.561], [-2.518, -7.553, 3.561], [-2.518, -5.036, 3.561], [-5.036, -5.036, 3.561], [-5.045, -1.259, 4.447], [-2.51, -3.777, 4.447], [-2.51, -1.259, 4.449], [-5.043, -3.777, 4.447], [-5.044, -6.295, 4.448], [-2.507, -6.294, 4.448], [-6.294, -6.296, 5.389], [-3.779, -1.258, 5.295], [-1.259, -3.777, 5.387], [-3.776, -3.775, 5.291], [-1.259, -1.259, 5.388], [-3.775, -6.294, 5.294], [-6.294, -5.036, 6.313], [-3.778, 0.001, 6.145], [-1.258, -2.518, 6.314], [-3.776, -2.518, 6.143], [-3.775, -5.034, 6.141], [-3.775, -7.554, 6.144], [-4.956, -2.517, 7.129], [-2.595, -2.523, 7.125], [-4.955, -5.034, 7.125], [-2.596, -0.003, 7.126], [-2.595, -5.033, 7.128], [-4.96, 0.001, 7.128], [-4.587, -6.295, 7.931], [-8.0, -6.294, 7.936], [-2.964, -1.262, 7.928], [-2.964, -3.778, 7.939], [-4.589, -1.257, 7.938], [-4.58, -3.777, 7.932], [-5.042, -6.293, 9.198], [-2.511, -6.294, 9.204], [-2.501, -1.26, 9.194], [-2.503, -3.778, 9.204], [-5.034, -3.777, 9.196], [-5.037, -1.255, 9.207], [-6.036, -5.79, 12.226], [-2.675, -0.755, 12.229], [-1.836, -3.274, 12.228], [-3.515, -5.165, 12.931], [-4.352, -2.647, 12.937], [-0.153, -0.129, 12.944], [-5.727, -4.428, 14.47], [-4.888, -6.946, 14.468], [-1.53, -1.91, 14.471], [-2.348, -6.288, 15.538], [-3.186, -3.77, 15.539], [-4.023, -1.251, 15.54], [-1.461, -0.562, 16.799], [-4.822, -5.6, 16.797], [-5.66, -3.081, 16.798], [-3.16, -2.41, 17.972], [-6.521, -7.447, 17.971], [-2.322, -4.928, 17.972], [-4.857, -4.256, 19.151], [-0.66, -1.738, 19.152], [-4.02, -6.775, 19.15], [-6.49, -6.086, 20.406], [-2.293, -3.569, 20.407], [-3.131, -1.051, 20.409], [-7.136, -8.253, -15.455], [-6.299, -10.772, -15.452], [-5.458, -13.288, -15.449], [-6.823, -15.068, -13.908], [-8.504, -10.034, -13.918], [-7.661, -12.551, -13.903], [-9.339, -14.444, -13.205], [-5.981, -9.408, -13.212], [-5.14, -11.925, -13.205], [-6.294, -13.846, -10.087], [-3.774, -8.813, -10.1], [-8.804, -11.331, -10.092], [-6.303, -8.811, -10.088], [-8.796, -13.848, -10.087], [-6.306, -11.323, -10.09], [-5.843, -13.845, -8.82], [-4.223, -11.329, -8.825], [-4.223, -8.813, -8.831], [-9.257, -13.845, -8.82], [-5.847, -11.325, -8.824], [-5.846, -8.811, -8.821], [-8.89, -12.587, -8.017], [-6.214, -12.583, -8.017], [-3.855, -10.07, -8.019], [-6.217, -10.069, -8.016], [-6.214, -15.108, -8.02], [-8.889, -15.105, -8.017], [-7.554, -10.067, -7.205], [-7.552, -12.589, -7.206], [-7.551, -15.106, -7.207], [-7.552, -7.55, -7.209], [-5.035, -12.59, -7.031], [-5.035, -10.07, -7.032], [-7.552, -11.329, -6.282], [-7.554, -8.808, -6.282], [-7.553, -13.848, -6.28], [-5.033, -8.811, -6.18], [-5.035, -13.849, -6.179], [-5.035, -11.33, -6.181], [-8.799, -11.329, -5.34], [-6.306, -11.328, -5.34], [-8.799, -13.848, -5.338], [-6.306, -8.811, -5.342], [-3.763, -8.811, -5.339], [-6.307, -13.847, -5.339], [-6.306, -10.068, -4.45], [-6.306, -12.587, -4.45], [-8.799, -15.108, -4.45], [-8.8, -12.588, -4.45], [-6.307, -15.105, -4.448], [-3.764, -10.071, -4.45], [-7.553, -12.589, -3.561], [-7.553, -10.071, -3.561], [-5.035, -12.589, -3.561], [-5.035, -10.071, -3.561], [-5.035, -7.553, -3.561], [-2.518, -7.553, -3.561], [-7.553, -11.33, -2.67], [-7.553, -8.812, -2.67], [-5.035, -11.33, -2.67], [-5.035, -8.812, -2.67], [-7.553, -13.848, -2.67], [-5.035, -13.848, -2.67], [-6.294, -13.848, -1.78], [-6.294, -11.33, -1.78], [-8.812, -13.848, -1.78], [-8.812, -11.33, -1.78], [-3.777, -8.812, -1.78], [-6.294, -8.812, -1.78], [-6.294, -12.589, -0.89], [-6.294, -10.071, -0.89], [-8.812, -12.589, -0.89], [-3.777, -10.071, -0.89], [-3.777, -7.553, -0.89], [-6.294, -7.553, -0.89], [-5.035, -15.106, 0.0], [-5.035, -12.589, 0.0], [-7.553, -15.106, 0.0], [-7.553, -12.589, 0.0], [-7.553, -10.071, 0.0], [-5.035, -10.071, 0.0], [-5.035, -13.848, 0.89], [-5.035, -11.33, 0.89], [-7.553, -13.848, 0.89], [-7.553, -11.33, 0.89], [-7.553, -8.812, 0.89], [-5.035, -8.812, 0.89], [-6.294, -8.812, 1.78], [-8.812, -13.848, 1.78], [-3.777, -8.812, 1.78], [-6.294, -13.848, 1.78], [-6.294, -11.33, 1.78], [-3.777, -11.33, 1.78], [-8.812, -15.106, 2.67], [-8.812, -12.589, 2.67], [-6.294, -15.106, 2.67], [-6.294, -12.589, 2.67], [-6.294, -10.071, 2.67], [-3.777, -10.071, 2.67], [-5.035, -10.071, 3.561], [-7.553, -15.106, 3.561], [-7.553, -10.071, 3.561], [-5.035, -15.106, 3.561], [-5.035, -12.589, 3.561], [-7.553, -12.589, 3.561], [-7.544, -8.812, 4.447], [-5.044, -11.33, 4.448], [-5.044, -8.812, 4.447], [-7.545, -11.33, 4.448], [-7.547, -13.848, 4.449], [-5.046, -13.848, 4.448], [-8.815, -13.848, 5.295], [-6.295, -8.813, 5.388], [-3.777, -11.33, 5.295], [-6.295, -11.33, 5.387], [-3.775, -8.812, 5.294], [-6.296, -13.848, 5.389], [-8.813, -12.589, 6.144], [-6.293, -7.555, 6.314], [-3.776, -10.071, 6.144], [-6.295, -10.072, 6.313], [-6.3, -12.587, 6.312], [-6.296, -15.108, 6.314], [-7.631, -10.069, 7.131], [-4.96, -10.076, 7.124], [-7.634, -12.59, 7.131], [-4.957, -7.554, 7.126], [-4.962, -12.589, 7.124], [-7.629, -7.552, 7.129], [-7.998, -13.851, 7.936], [-9.622, -13.846, 7.932], [-4.591, -8.816, 7.927], [-4.591, -11.335, 7.932], [-8.002, -8.809, 7.938], [-8.002, -11.33, 7.936], [-7.536, -13.855, 9.202], [-5.039, -13.845, 9.202], [-5.054, -8.818, 9.193], [-5.055, -11.336, 9.197], [-7.553, -11.332, 9.206], [-7.554, -8.807, 9.208], [-8.553, -13.344, 12.223], [-5.193, -8.307, 12.227], [-4.354, -10.826, 12.222], [-6.031, -12.718, 12.93], [-6.87, -10.2, 12.931], [-2.672, -7.682, 12.94], [-8.244, -11.981, 14.466], [-7.403, -14.498, 14.469], [-4.049, -9.465, 14.466], [-4.862, -13.84, 15.539], [-5.704, -11.323, 15.535], [-6.545, -8.806, 15.536], [-3.984, -8.118, 16.796], [-7.337, -13.152, 16.797], [-8.18, -10.636, 16.795], [-5.683, -9.965, 17.969], [-9.033, -14.998, 17.975], [-4.84, -12.481, 17.972], [-7.377, -11.81, 19.152], [-3.183, -9.294, 19.149], [-6.534, -14.327, 19.153], [-9.007, -13.64, 20.41], [-4.814, -11.123, 20.406], [-5.653, -8.605, 20.405]]}}], "run_times": ["structure search with the learned potential PET-MAD, 4 runs (165 to 236 atoms): 1,472 to 2,146 s each on 16 vCPUs (AMD EPYC).", "r²SCAN relaxation in our DFT code, 3 runs (165 to 236 atoms): 369 to 641 s each on 16 vCPUs (AMD EPYC, Intel Xeon).", "r²SCAN single point in our DFT code, 2 runs (225 to 236 atoms): 1,104 to 1,127 s each on 16 vCPUs (AMD EPYC).", "relaxation with the learned potential PET-MAD (330 atoms): 67 s on 16 vCPUs (Intel Xeon).", "r²SCAN relaxation in our DFT code (330 atoms): 3,220 s on 16 vCPUs (Intel Xeon).", "r²SCAN single point in our DFT code (330 atoms): 1,322 s on 16 vCPUs (Intel Xeon)."]}